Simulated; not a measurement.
{"formula": "NaTlCa2Br6", "space_group": "R3", "property": "spin–orbit splittings at the band edges", "method": {"name": "r²SCAN with spin–orbit coupling", "program": "dft", "known_error": "In our tests on 11 semiconductors with no atom heavier than tellurium, r²SCAN's split-off energies were typically 5% under the measured ones (in Carrier and Wei, arXiv:cond-mat/0403409), while its gaps are usually too narrow, and its spin splittings have had only one test against measurement (Sakano et al., arXiv:1205.3005)."}, "notes": ["The bands, and so the gap, were made self-consistent with spin–orbit coupling, with no atom moved.", "Coordinates of k are in the reciprocal axes of the conventional cell.", "The remaining notes are on the crystal's structure and ground state.", "Without spin–orbit coupling, the gap in r²SCAN+rVV10 of a halide of Tl or Pb is typically about 10% too narrow.", "With spin–orbit coupling a gap in r²SCAN+rVV10 is usually too narrow, so it needn't be nearer the real one than the gap without."], "values": {"r²SCAN_gap_without_the_coupling_eV": 4.31, "r²SCAN_gap_with_the_coupling_eV": 4.04, "valence_top_at": "near k = (0.12, 0, 1.5)", "conduction_bottom_at": "near k = (0.02, 0.04, 1.48)", "valence_spin_splitting_meV": 24, "valence_spin_splitting_coefficient_α_eV_Å": 0.12, "conduction_spin_splitting_meV": 31, "conduction_spin_splitting_coefficient_α_eV_Å": 0.29}, "structure": {"cell": {"a": 7.589, "c": 19.61}, "sites": [["Na", "3a", 0, 0, 0], ["Tl", "3a", 0, 0, 0.4806], ["Ca", "3a", 0, 0, 0.2016], ["Ca", "3a", 0, 0, 0.6936], ["Br", "9b", 0.0344, 0.3438, 0.2745], ["Br", "9b", 0.082, 0.735, 0.7731]], "relaxed_in": "r²SCAN+rVV10", "starting_structure": "a calculated one from the Alexandria database"}, "ground_state": {"method": "r²SCAN+rVV10", "program": "dft", "energy_above_hull_meV_per_atom": 36, "magnetic_order": "none"}, "notes_on_the_results": {"notes": ["Without the coupling, neither edge is a threefold level that lies clear of the other bands, so no split-off energy is given.", "Spins at the valence edge: the band's two branches lie 24 meV apart. The edge lies 0.119 Å⁻¹ from the zone-boundary point k = (0, 0, 1.5), where time reversal makes them meet, and 14 meV higher than the band there. Near that point they part by 2αk, with a linear coefficient α of 0.12 eV Å across [0 0 1] and next to nothing along it. The spins point towards the point or away from it, in a radial pattern. Their component along any one axis makes up at most 50% of their squared length, with each direction of k weighted by its splitting squared. Rashba's pattern makes up 4% of the spins' squared length, with the same weights.", "Spins at the conduction edge: the band's two branches lie 31 meV apart. The edge lies 0.053 Å⁻¹ from the zone-boundary point k = (0, 0, 1.5), where time reversal makes them meet, and 6.9 meV lower than the band there. Near that point they part by 2αk, with a linear coefficient α of 0.29 eV Å across [0 0 1] and next to nothing along it. The spins mix Rashba's pattern with a radial one. Their component along any one axis makes up at most 50% of their squared length, with each direction of k weighted by its splitting squared. Rashba's pattern makes up 79% of the spins' squared length, with the same weights."]}, "run_times": {"this_property": ["r²SCAN single point, 2 runs (10 atoms): 5 s (3×3×3 k-mesh) and 16 s (5×5×5 k-mesh) on 4 vCPUs (AMD EPYC).", "r²SCAN single point with band energies, 2 runs (10 atoms, 3×3×3 k-mesh): 11 s (bands at 4 k-points) and 13 s (bands at 51 k-points) on 4 vCPUs (AMD EPYC).", "r²SCAN+SOC single point with band energies (10 atoms, 3×3×3 k-mesh, with a search for the band edges over many further k-points): 38 s on 16 vCPUs (Intel Xeon).", "Together these used 13 vCPU-minutes."]}}